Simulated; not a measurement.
{"molecule": "W(CO)3", "what": "How tricarbonyltungsten ionises, takes up an electron and breaks into ions, in the gas", "formula": "C3O3W", "ligands": {"CO": "carbonyl"}, "about": "Each species is calculated as one molecule in vacuum, in its lowest form found. Molecules are chosen to fill series, and some have never been made.", "series": ["The ions of M(CO)3, in the gas", "The ions of W(CO)2L (L neutral), in the gas", "The ions of W(CO)ₙ, in the gas", "Ions by the loss of CO from M(CO)3, in the gas", "Ions by the loss of CO from W(CO)2L (L neutral), in the gas", "Ions by the loss of L from W(CO)2L (L neutral), in the gas", "Ions by the loss of CO from W(CO)ₙ, in the gas"], "method": {"program": "PySCF 2.15.1, with density fitting. Our own code converges most of its orbitals, by direct minimisation, moves the atoms, and does some of its sums in a faster order.", "structures": "Relaxed in ωB97X-D3(BJ) and def2-TZVP (def2-SVP on C and H past 12 atoms), with core potentials beyond Kr, and with diffuse s and p functions for an anion. Differences of its forces gave the harmonic vibrations. Hirshfeld's charges and spins rest on spherical, spin-restricted Hartree–Fock atoms in their ground configurations, with fractional fillings.", "search": "A neutral's shapes, conformers and spins were searched with the learned potential OrbMol-v2, and then with DFT. Each ion was relaxed in its likely spins, first in def2-SVP, from the neutral's structure, from forms that the potential proposed and, with up to 8 atoms, from stretched and bent ones. It's the lowest form that any start reached, even if its bonds changed. Other isomers weren't searched for, and may lie lower.", "energies": "Differences of single points on those structures, with all electrons and scalar relativity (X2C), in x2c-TZVPPall with diffuse s, p and d functions (on H, x2c-TZVPall with a diffuse s). Each electronic state is the lowest found in ωB97X-D3(BJ), and the other methods start from it. Open shells are unrestricted, and so is a singlet where that was found to lower it. The main method is ωB97M-V, whose VV10 term is added after convergence, and B2GP-PLYP is a double hybrid. Each species has the spin that is lowest in ωB97M-V, unless all three other functionals put another lower. PBE0, and r²SCAN more so, tend to spread a hole or an extra electron too widely, which makes such ions too stable. An anion counts only if it holds its electron, in ωB97M-V and at its own structure, since the energy of one that doesn't depends on the basis.", "CCSD(T)": "On BHandHLYP's determinant of the same state, in x2c-QZVPPall with diffuse s to f functions (on H, x2c-TZVPPall with diffuse s and p). The empty orbitals are cut to the natural ones with fillings over about 10⁻⁴, and MP2 adds the rest. The valence is correlated, with the outer core of groups 1 to 12 and the filled d shell of groups 13 and 14. It isn't extrapolated to a complete basis.", "shared_terms": "Every method's value includes the same spin–orbit shift, from two-component X2C with Boettger's screening, in a split-valence basis, with 30% exact and 70% non-collinear Slater exchange, whose spin part is scaled where a transition metal's spin would otherwise change. In tests that scaling itself lowered a state by up to 0.14 eV (2% of an ionisation energy), and which states had it isn't recorded. The shift can also miss much of a degenerate level's lowering, which matters most in small radicals of heavy metals. Adiabatic values and thresholds are for 0 K, with the same unscaled zero-point energies. Vertical ones have none. An affinity is positive where the anion lies below the neutral.", "neutrals_whose_search_was_refined_in_PBE0-D3(BJ)_in_dft": ["W(CO)3", "W(CO)2", "CO"]}, "checks_against_measurements": ["On 24 measured vertical ionisation energies of transition metals' compounds (d⁰ and d¹⁰ halides and oxides, metallocenes and two carbonyls), ωB97M-V is off by a mean of 0.22 eV (2.3%), which passes the limit of 5% that was set beforehand, as do its trends. It had no case like this one, so this counts as unchecked.", "On 23 measured adiabatic ionisation energies of transition metals' compounds (small oxides, carbonyls, Cp compounds and three monofluorides), ωB97M-V is off by a mean of 0.22 eV (2.9%), which passes the limit of 5% that was set beforehand, as do its trends. It had no case like this one, so this counts as unchecked.", "On 36 measured adiabatic electron affinities of transition metals' compounds (mostly oxides and carbonyls, with only two halides), ωB97M-V is off by a mean of 0.20 eV (9.8%), which passes the limit of 12% that was set beforehand, as do its trends. Its mean signed error is -5.6%, and its largest is 0.82 eV. Its differences between related molecules are 32% off, and 71 of the 72 that are clearly not zero have the right sign. The other methods' mean errors are PBE0-D3(BJ) 9.5% on 36, r²SCAN-D4 10.7% on 36, B2GP-PLYP-D3(BJ) 18.5% on 36, CCSD(T) 4.9% on 30.", "On 14 measured vertical detachment energies (two thirds of them of metal halides' closed-shell anions), ωB97M-V is off by a mean of 0.13 eV (2.7%), but that is too few to judge. It gave no value for 1 more. Its mean signed error is -2.0%, and its largest is 0.22 eV. Its differences between related molecules are 17% off, and 5 of the 5 that are clearly not zero have the right sign. The other methods' mean errors are PBE0-D3(BJ) 11.1% on 14, r²SCAN-D4 15.0% on 14, B2GP-PLYP-D3(BJ) 5.4% on 14, CCSD(T) 1.2% on 14.", "On 16 measured thresholds of dissociative ionisation (of halomethanes, three hydrides and three carbonyls), ωB97M-V is off by a mean of 0.25 eV (2.1%), which passes the limit of 3% that was set beforehand, as do its trends. It had no case like this one, so this counts as unchecked.", "Vertical affinities and the other thresholds have no check of their own."], "check_of_the_search": "120 of these molecules, of up to 25 atoms, were drawn at random and calculated again from other starts, with twice the search. Of 63 main-group ones, 59 kept their ionisation energies and adiabatic affinity within 0.05 eV (about 0.5% of an ionisation energy), and in 1 a value changed by over 0.2 eV or only one search found the ion. Of 57 with a transition metal, 54 kept their ionisation energies and adiabatic affinity within 0.05 eV (about 0.5% of an ionisation energy), and in none a value changed by over 0.2 eV or only one search found the ion.", "check_in_a_second_code": "Psi4 1.11 repeated ωB97M-V's single points for 56 small molecules drawn at random, from its own first guess and with no search for the electronic state. Of 99 adiabatic ionisation energies and affinities, 88 agree within 0.02 eV (about 0.2% of an ionisation energy, or 1% of an affinity), and 9 differ by over 0.1 eV. In 8 of those Psi4's total energies are the higher, as they would be if it stopped in a higher state. The median difference is 0.3 meV. ", "doubts": ["Some of these results are doubtful; see the notes after them."], "ionisation": {"vertical_ionisation_energy": {"eV": {"ωB97M-V": 7.93, "PBE0-D3(BJ)": 8.17, "r²SCAN-D4": 8.2, "B2GP-PLYP-D3(BJ)": 8.28, "CCSD(T)": 8.19}, "agreement": "They agree on its sign, and span 0.35 eV (4% of ωB97M-V's).", "of_which_eV": {"spin–orbit": -0.11}}, "adiabatic_ionisation_energy": {"eV": {"ωB97M-V": 7.76, "PBE0-D3(BJ)": 8.1, "r²SCAN-D4": 8.2, "B2GP-PLYP-D3(BJ)": 8.22, "CCSD(T)": 8.09}, "agreement": "They agree on its sign, and span 0.46 eV (6% of ωB97M-V's).", "of_which_eV": {"zero-point": -0.01, "spin–orbit": -0.03}}, "the_ion's_relaxation_from_the_neutral's_structure_in_ωB97M-V_eV": -0.24, "the_orbital_that_is_emptied_in_ωB97M-V": {"percent_on": {"W 5d": 67, "O 2p": 21, "C 2p": 10}, "rms_radius_Å": 1.8, "without_that_electron_it_is_a": "doublet"}}, "attachment": {"vertical_electron_affinity": {"eV": {"ωB97M-V": 1.62, "PBE0-D3(BJ)": 1.77, "r²SCAN-D4": 1.83, "B2GP-PLYP-D3(BJ)": 1.75, "CCSD(T)": 1.78}, "agreement": "They agree on its sign, and span 0.21 eV (13% of ωB97M-V's).", "of_which_eV": {"spin–orbit": 0.05}}, "adiabatic_electron_affinity": {"eV": {"ωB97M-V": 1.68, "PBE0-D3(BJ)": 1.84, "r²SCAN-D4": 1.9, "B2GP-PLYP-D3(BJ)": 1.85, "CCSD(T)": 1.88}, "agreement": "They agree on its sign, and span 0.22 eV (13% of ωB97M-V's).", "of_which_eV": {"zero-point": 0.01, "spin–orbit": 0.05}}, "anion's_vertical_detachment_energy": {"eV": {"ωB97M-V": 1.74, "PBE0-D3(BJ)": 1.89, "r²SCAN-D4": 1.94, "B2GP-PLYP-D3(BJ)": 1.86, "CCSD(T)": 1.89}, "agreement": "They agree on its sign, and span 0.20 eV (11% of ωB97M-V's).", "of_which_eV": {"spin–orbit": 0.05}}, "the_ion's_relaxation_from_the_neutral's_structure_in_ωB97M-V_eV": -0.05, "the_extra_electron's_orbital_in_the_relaxed_anion_in_ωB97M-V": {"percent_on": {"W 6s": 45, "W 5d": 11, "C 2s": 10, "C 2p": 8, "beyond the free atoms' filled and partly filled shells": 24}, "rms_radius_Å": 2.0, "without_that_electron_it_is_a": "singlet"}}, "breaking": {"a_threshold_is": "The least energy that an electron has to bring, for two parts at rest in their lowest forms. An ion can appear later than that, since no barrier or rate of breaking is calculated, and attachment happens only at the molecule's resonances, which aren't calculated either. A negative threshold means that the step gives out energy. To break a bond into neutrals or an ion pair, an electron usually has to excite the molecule first, which can take several eV more than the energy given. Only the breaks that are listed were calculated, and another, such as one within a ligand or the loss of H2 or HX, may need less.", "breaks": [{"parts": [{"species": "W(CO)2", "name": "dicarbonyltungsten", "spins": {"W(CO)2": "triplet", "W(CO)2⁺": "quartet", "W(CO)2⁻": "doublet"}, "in_ωB97M-V_eV": {"adiabatic ionisation energy": 7.09, "adiabatic electron affinity": 1.56}}, {"species": "CO", "name": "carbon monoxide", "spins": {"CO": "singlet", "CO⁺": "doublet"}, "in_ωB97M-V_eV": {"adiabatic ionisation energy": 14.21}, "notes": ["No form of CO⁻ was found that holds its electron and lies less than 1 eV above CO, in ωB97X-D3(BJ) and without zero-point energy."]}], "thresholds": [{"bond dissociation energy at 0 K": "W(CO)3 → W(CO)2 + CO", "eV": {"ωB97M-V": 2.59, "PBE0-D3(BJ)": 2.98, "r²SCAN-D4": 3.05, "B2GP-PLYP-D3(BJ)": 3.03, "CCSD(T)": 2.77}, "agreement": "They agree on its sign, and span 0.46 eV (18% of ωB97M-V's).", "of_which_eV": {"zero-point": -0.11, "spin–orbit": 0.04}}, {"dissociative ionisation": "e⁻ + W(CO)3 → W(CO)2⁺ + CO + 2 e⁻", "eV": {"ωB97M-V": 9.69, "PBE0-D3(BJ)": 10.34, "r²SCAN-D4": 10.56, "B2GP-PLYP-D3(BJ)": 10.51, "CCSD(T)": 10.11}, "agreement": "They agree on its sign, and span 0.87 eV (9% of ωB97M-V's).", "of_which_eV": {"zero-point": -0.12, "spin–orbit": 0.07}, "dissociation_energy_of_W(CO)3⁺_into_these_in_ωB97M-V_eV": 1.93}, {"dissociative ionisation": "e⁻ + W(CO)3 → W(CO)2 + CO⁺ + 2 e⁻", "eV": {"ωB97M-V": 16.81, "PBE0-D3(BJ)": 16.95, "r²SCAN-D4": 16.89, "B2GP-PLYP-D3(BJ)": 17.05, "CCSD(T)": 16.77}, "agreement": "They agree on its sign, and span 0.28 eV (2% of ωB97M-V's).", "of_which_eV": {"zero-point": -0.11, "spin–orbit": 0.04}, "dissociation_energy_of_W(CO)3⁺_into_these_in_ωB97M-V_eV": 9.05}, {"dissociative attachment": "e⁻ + W(CO)3 → W(CO)2⁻ + CO", "eV": {"ωB97M-V": 1.03, "PBE0-D3(BJ)": 1.38, "r²SCAN-D4": 1.4, "B2GP-PLYP-D3(BJ)": 1.4, "CCSD(T)": 0.98}, "agreement": "They agree on its sign, and span 0.42 eV (41% of ωB97M-V's).", "of_which_eV": {"zero-point": -0.12, "spin–orbit": 0.01}, "dissociation_energy_of_W(CO)3⁻_into_these_in_ωB97M-V_eV": 2.71}, {"ion pair": "e⁻ + W(CO)3 → W(CO)2⁻ + CO⁺ + e⁻", "eV": {"ωB97M-V": 15.25, "PBE0-D3(BJ)": 15.35, "r²SCAN-D4": 15.24, "B2GP-PLYP-D3(BJ)": 15.42, "CCSD(T)": 14.98}, "agreement": "They agree on its sign, and span 0.44 eV (3% of ωB97M-V's).", "of_which_eV": {"zero-point": -0.12, "spin–orbit": 0.01}}]}], "notes": ["In ωB97M-V the lowest dissociative ionisation here is e⁻ + W(CO)3 → W(CO)2⁺ + CO + 2 e⁻, at 9.69 eV. It's the lowest in the other methods too."]}, "structures": [{"species": "W(CO)3", "spin": "singlet", "in_ωB97X-D3(BJ)": {"parts": [{"part": "W", "count": 1, "Hirshfeld_charge_e": 0.42}, {"part": "CO", "count": 3, "distances_Å": {"W–C": 1.914}, "Hirshfeld_charge_e": -0.14}], "angles_degrees": {"C–W–C": [86]}, "zero_point_energy_eV": 0.69, "harmonic_wavenumbers_cm⁻¹": "91 92 104 433 445 446 514 514 528 618 619 654 1987 1987 2098", "atoms_Å": "W 0.000 0.000 0.000; C -0.465 1.231 1.390; O -0.779 1.962 2.228; C -1.029 -1.289 0.970; O -1.675 -2.042 1.563; C -1.648 0.507 -0.829; O -2.659 0.811 -1.300"}}, {"species": "W(CO)3⁺", "spin": "doublet", "⟨S²⟩_in_ωB97M-V": 0.76, "spins_relaxed": ["doublet", "quartet"], "electronic_energies_of_other_low_spins_over_this_one_eV": {"quartet": {"ωB97M-V": 0.2, "PBE0-D3(BJ)": 0.34, "r²SCAN-D4": 0.43, "B2GP-PLYP-D3(BJ)": 0.42}}, "starts_relaxed": {"by the learned potential": 36, "by DFT": 12}, "in_ωB97X-D3(BJ)": {"parts": [{"part": "W", "count": 1, "Hirshfeld_charge_e": 0.72, "Hirshfeld_spin": 0.73}, {"part": "CO", "count": 1, "distances_Å": {"W–C": 1.959}, "Hirshfeld_charge_e": 0.07, "Hirshfeld_spin": 0.07}, {"part": "CO", "count": 2, "distances_Å": {"W–C": 1.981}, "Hirshfeld_charge_e": 0.11, "Hirshfeld_spin": 0.1}], "angles_degrees": {"C–W–C": [82, 94]}, "zero_point_energy_eV": 0.678, "harmonic_wavenumbers_cm⁻¹": "84 89 104 376 407 408 420 437 473 493 570 592 2130 2136 2217", "atoms_Å": "W 0.000 0.000 0.000; C -0.468 1.351 1.340; O -0.769 2.125 2.113; C -1.155 -1.142 1.134; O -1.829 -1.770 1.793; C -1.527 0.814 -0.965; O -2.410 1.291 -1.489"}}, {"species": "W(CO)3⁻", "spin": "doublet", "⟨S²⟩_in_ωB97M-V": 0.76, "spins_relaxed": ["doublet", "quartet"], "starts_relaxed": {"by the learned potential": 32, "by DFT": 9}, "in_ωB97X-D3(BJ)": {"parts": [{"part": "W", "count": 1, "Hirshfeld_charge_e": -0.15, "Hirshfeld_spin": 0.94}, {"part": "CO", "count": 3, "distances_Å": {"W–C": 1.915}, "Hirshfeld_charge_e": -0.28, "Hirshfeld_spin": 0.02}], "angles_degrees": {"C–W–C": [84]}, "zero_point_energy_eV": 0.678, "harmonic_wavenumbers_cm⁻¹": "89 90 102 449 450 450 524 524 539 642 643 669 1878 1879 2008", "atoms_Å": "W 0.000 0.000 0.000; C -0.256 1.068 1.568; O -0.418 1.718 2.529; C -1.087 -1.268 0.936; O -1.754 -2.039 1.511; C -1.683 0.743 -0.531; O -2.715 1.195 -0.848"}}], "notes_on_the_results": {"doubts": ["ωB97M-V is 0.42 eV from CCSD(T) for e⁻ + W(CO)3 → W(CO)2⁺ + CO + 2 e⁻, so the main value is unsure.", "CCSD(T) is unsure, since its triples move it by 0.70 eV for e⁻ + W(CO)3 → W(CO)2⁺ + CO + 2 e⁻.", "The sextet of W(CO)2⁺ lies too close to its quartet to be sure of its spin.", "In ωB97M-V, W(CO)2⁻ is a mixture of spins (⟨S²⟩ is 1.28, against 0.75 for a pure doublet), and no energy is corrected for that."]}, "run_times": ["ωB97X-D3(BJ) relaxations of a neutral species, with its vibrations, and its single points in four functionals and with spin–orbit coupling, and its ions at that structure, its Hartree–Fock orbitals and its dipole in small fields, in PySCF (7 atoms): 1,109 s on 8 vCPUs (AMD EPYC).", "CCSD(T) in a quadruple-zeta basis, in PySCF, 12 runs (5 to 7 atoms): 379 to 12,671 s each on 16 vCPUs (AMD EPYC, Intel Xeon).", "search over the ions' shapes, conformers and spins, with the learned potential OrbMol-v2, 2 runs (5 to 7 atoms): 26 to 43 s each on 4 vCPUs (AMD EPYC).", "ωB97X-D3(BJ) relaxations of a cation, with its vibrations, and its single points in four functionals and with spin–orbit coupling, in PySCF (7 atoms): 1,256 s on 8 vCPUs (AMD EPYC).", "ωB97X-D3(BJ) relaxations of an anion, with its vibrations, and its single points in four functionals and with spin–orbit coupling, in PySCF (7 atoms): 1,419 s on 8 vCPUs (AMD EPYC).", "ωB97X-D3(BJ) relaxations of a neutral species, with its vibrations, and its single points in four functionals and with spin–orbit coupling, and its ions at that structure, its Hartree–Fock orbitals and its dipole in small fields, in PySCF, 2 runs (2 to 5 atoms): 21 to 1,325 s each on 4 vCPUs (AMD EPYC).", "ωB97X-D3(BJ) relaxations of a cation, with its vibrations, and its single points in four functionals and with spin–orbit coupling, in PySCF, 2 runs (2 to 5 atoms): 26 to 1,342 s each on 4 vCPUs (AMD EPYC).", "ωB97X-D3(BJ) relaxations of an anion, with its vibrations, and its single points in four functionals and with spin–orbit coupling, in PySCF (5 atoms): 1,804 s on 4 vCPUs (AMD EPYC).", "CCSD(T) in a quadruple-zeta basis, in PySCF, 2 runs (2 atoms): 7 to 11 s each on 4 vCPUs (AMD EPYC).", "ωB97X-D3(BJ) relaxations of an anion, in PySCF (2 atoms): 14 s on 4 vCPUs (AMD EPYC)."]}